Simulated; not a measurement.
{"formula": "Fe2Al4Si5O18", "space_group": "Cccm", "property": "magnetic ground state among collinear orders", "method": {"name": "r²SCAN+U (U = 2.5 eV on Fe)", "program": "dft", "known_error": "On oxides and halides with a U in our tests, it told rightly whether a magnet has a net moment or is an antiferromagnet in 158 of 184, missed measured ordered moments by 0.3 μB on average, and gave an order to 10 of 11 that really have none. Its competing phases and elements may have used one too. Put on one zero, their energies agreed within 0.13 meV per atom in nine of ten, but about one magnetic run in fifty ended in another state."}, "notes": ["The moments are spins alone, and a site's is that within a sphere whose radius is about 0.4 of its atom's shortest bond.", "In our tests on oxides, the gap in r²SCAN with a U missed measured ones by 0.5 eV on average, and was about as often too wide as too narrow."], "caution": "Some of these results are doubtful; see the notes after them.", "values": {"magnetic_order": "antiferromagnetic", "kind_of_order_is_decided_in_this_method": false, "net_moment_μB_per_formula_unit": 0.0, "site_moments_μB": {"Fe": [3.52, -3.52]}, "list_of_orders": [{"order": "the ground state's order (spins opposed in all of the Fe–Fe pairs at 4.65 Å, all at 5.64 Å and all at 5.77 Å)", "energy_meV_per_magnetic_atom": -0.6}, {"order": "spins opposed in all of the Fe–Fe pairs at 4.65 Å, all at 5.64 Å and half at 5.77 Å", "energy_meV_per_magnetic_atom": -0.6}, {"order": "spins opposed in all of the Fe–Fe pairs at 4.65 Å, all at 5.64 Å and none at 5.77 Å", "energy_meV_per_magnetic_atom": -0.6}, {"order": "spins opposed in all of the Fe–Fe pairs at 4.65 Å, none at 5.64 Å and all at 5.77 Å", "energy_meV_per_magnetic_atom": -0.6}, {"order": "parallel spins", "energy_meV_per_magnetic_atom": 0}]}, "structure": {"cell": {"a": 9.861, "b": 17.274, "c": 9.303}, "sites": [["Fe", "8h", 0, 0.1632, 0.25], ["Al", "8k", 0.25, 0.25, 0.2497], ["Al", "8l", 0.193, 0.0498, 0], ["Si", "4a", 0, 0, 0.25], ["Si", "8l", 0.0793, 0.3097, 0], ["Si", "8l", 0.2334, 0.6346, 0], ["O", "8l", 0.0759, 0.6618, 0], ["O", "8l", 0.1867, 0.3784, 0], ["O", "8l", 0.2488, 0.5435, 0], ["O", "16m", 0.0851, 0.061, 0.1516], ["O", "16m", 0.1041, 0.2553, 0.1421], ["O", "16m", 0.1964, 0.1731, 0.3575]], "relaxed_in": "r²SCAN+U (U = 2.5 eV on Fe)", "starting_structure": "a measured one from the Crystallography Open Database"}, "ground_state": {"method": "r²SCAN+U", "program": "dft", "energy_above_hull_meV_per_atom": 6}, "notes_on_the_results": {"notes": ["By their coarse meshes of k-points, the list's energies can be several meV off.", "The lowest orders that were compared lie within 1 meV per magnetic atom of each other, so in this method the crystal would order only below about 10 K, if at all, unless other pairs of spins couple more strongly.", "The magnetic order is undecided, since the lowest states are too close to rank with confidence. One of them has a net moment of 4.0 μB per formula unit, and the values are for another. Spins are opposed in all of the Fe–Fe pairs at 4.65 Å and in all at 5.64 Å. The spins form (111) layers 1.1 to 2.1 Å apart, two up and two down.", "This is the lowest state found from 22 collinear starts. The list's distances and energies, per Fe, are from rougher runs with fewer k-points, on the structure relaxed from parallel spins. With the full k-points, and relaxed only where that promised a gain, this state lies 0.6 meV per Fe below parallel spins. Relaxing this order promised next to no gain, so its structure is the one to which the parallel start relaxed. The gap depends on the order: in r²SCAN+U and on the same k-points, another state, with a net moment of 4.0 μB per formula unit, has a gap that is 0.16 eV narrower. In the rougher runs, an opposed order at −0.6 meV per Fe has a gap in r²SCAN+U that is 0.24 eV wider than parallel spins'. The list leaves out further states, from −0.6 up.", "The electrons with a U may settle in several states, and this is the lowest that a search found in this cell."]}}